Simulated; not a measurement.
{"formula": "V6CrSi", "space_group": "Pm-3", "property": "magnetic ground state among collinear orders", "method": {"name": "r²SCAN", "program": "dft", "known_error": "On metals of V to Ni other than oxides and halides in our tests, it told rightly whether a magnet has a net moment or is an antiferromagnet in 82 of 96, made strong magnets' net moments 14% too large on average, and gave moments to 13 of 22 that have no magnetic order. Its competing phases and elements may have used any of our builds. Put on one zero, their energies agreed within 0.13 meV per atom in nine of ten, but about one magnetic run in fifty ended in another state."}, "notes": ["The moments are spins alone, and a site's is that within a sphere whose radius is about 0.4 of its atom's shortest bond.", "The polarisation is averaged over about 0.1 eV.", "Moments that are too large can reverse the polarisation's sign, as they do in iron.", "r²SCAN puts the magnetic metals Cr, Fe and Co too low in energy beside many of their compounds, so one that has been made can seem unstable, most of all where that element is among its competing phases.", "In our tests r²SCAN made most magnetic metals' net moments too large, a few by over half. A weak moment can be several times too large, and even a large one may not be real."], "caution": "Some of these results are doubtful; see the notes after them.", "values": {"magnetic_order": "ferrimagnetic", "kind_of_order_is_decided_in_this_method": true, "net_moment_μB_per_formula_unit": 0.18, "magnetisation_T": 0.02, "site_moments_μB": {"V": -0.21, "Cr": 1.74}, "spin_polarisation_at_fermi_level_percent": 6, "list_of_orders": [{"order": "parallel spins on Cr", "energy_meV_per_magnetic_atom": 0}, {"order": "spins opposed in 1/3 of the Cr–Cr pairs at 4.69 Å (1.0 μB on Cr)", "energy_meV_per_magnetic_atom": 95}, {"order": "no moments", "energy_meV_per_magnetic_atom": 102}]}, "structure": {"cell": {"a": 4.692}, "sites": [["V", "6f", 0.2471, 0, 0.5], ["Cr", "1a", 0, 0, 0], ["Si", "1b", 0.5, 0.5, 0.5]], "relaxed_in": "r²SCAN", "starting_structure": "a calculated one from the Alexandria database"}, "ground_state": {"method": "r²SCAN", "program": "dft", "energy_above_hull_meV_per_atom": 24}, "notes_on_the_results": {"notes": ["By their coarse meshes of k-points, the list's energies can be several meV off.", "The sites' moments are largely cancelled by an opposed spin that is spread over the other atoms and between them.", "This is the lowest state found from 15 collinear starts. The list's distances and energies, per Cr, are from rougher runs with fewer k-points, on the structure relaxed from parallel spins. With the two compared states relaxed and with the full k-points, the best other state whose large spins aren't parallel lies 88 meV per Cr higher."]}}